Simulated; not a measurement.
{"formula": "Tl2CaF8", "space_group": "C2/m", "property": "orbital make-up of the electronic states", "method": {"name": "r²SCAN, with Löwdin's projections of the states", "program": "our DFT code", "known_error": "In our tests on 61 crystals, our DFT code and VASP agreed within 0.05 eV on a centre and 1 point on a share nine times in ten, but another choice of orbitals often changes a share by 10 to 60% of itself, and typically moves a centre by 0.1 eV, or by 0.3 for an early metal's d and 0.7 for a metal's p."}, "notes": ["Our DFT code projects the states on free atoms' orbitals, made orthogonal by Löwdin's method, and our own script averages over energy, so counts and shares are approximate.", "A shell's centre is the mean energy of the middle 80% of its filled states, over all its element's atoms, and its marks are the means around their 10% and 90% points. Its count includes its share of the bonds, so a formally empty shell has one too.", "What a shell has below the lowest energy that is counted, as in the 2s bands of N, O and F, is left out, so its count can be short.", "Energies are from the valence-band top, and states are counted down to −12 eV, or −17 for Tl 6s. A shell may have gaps between its marks, so its centre is a mean and needn't be a level. Weight in a distant band can pull a mark far out, and the centre too.", "The shares of the highest filled and the lowest empty state are means over any states that are degenerate with them. Those within 0.3 eV can differ, since a flatter band nearby can outweigh that state.", "The rest of the states lies in shells that aren't named, such as most elements' outer s, or in no orbital, as between the atoms. Most metals' empty p shells aren't projected on, so their neighbours' counts and shares take in part of that weight.", "The empty d shell of Ca is projected on for the shares, and not for the counts.", "The d shell of Ca is wide enough to take in part of the neighbours' states, so its weight in the filled states can be too high.", "These states are calculated without spin–orbit coupling, which would split Tl 6p.", "The remaining notes are on the crystal's structure and ground state.", "The gap of a halide in r²SCAN is typically 25 to 35% too narrow, by our tests."], "structure": {"cell": {"a": 9.324, "b": 6.919, "c": 5.434, "beta": 103.74}, "sites": [["Tl", "4i", 0.3212, 0, 0.5596], ["Ca", "2a", 0, 0, 0], ["F", "4i", 0.1742, 0, 0.7945], ["F", "4i", 0.4354, 0, 0.2565], ["F", "8j", 0.1443, 0.1933, 0.3024]], "relaxed_in": "r²SCAN", "starting_structure": "a calculated one from the Alexandria database"}, "values": {"filled_shells": {"Tl 6s": {"electrons_per_atom": 0.6, "centre_eV": -4.21, "lower_mark_eV": -4.7, "upper_mark_eV": -3.7}, "Tl 6p": {"electrons_per_atom": 0.5, "centre_eV": -2.14, "lower_mark_eV": -2.6, "upper_mark_eV": -1.1}, "F 2p": {"electrons_per_atom": 5.6, "centre_eV": -1.1, "lower_mark_eV": -3.1, "upper_mark_eV": -0.2}}, "shares_within_0.3_eV_of_the_valence_band_top_percent": {"F 2p": 95, "Ca 3d": 1, "the rest": 4}, "shares_within_0.3_eV_of_the_conduction_band_bottom_percent": {"Tl 6s": 51, "F 2p": 25, "Tl 6p": 2, "the rest": 22}, "shares_of_the_highest_filled_state_percent": {"F 2p": 93, "the rest": 7}, "shares_of_the_lowest_empty_state_percent": {"Tl 6s": 51, "F 2p": 22, "Tl 6p": 1, "the rest": 27}}, "ground_state": {"method": "r²SCAN", "program": "our DFT code", "energy_above_hull_meV_per_atom": 31, "magnetic_order": "none"}, "run_times": {"this_property": ["Our DFT code, r²SCAN single point with density of states, 2 runs (11 atoms, 5×5×5 k-mesh, 1,100-point k-mesh for the density of states): 9 to 26 s each on 16 vCPUs.", "Of these, the runs added for the analysis of the shells (methods run: r²SCAN) used 6.9 vCPU-minutes.", "Of these, the runs added for the analysis of the band edges (methods run: r²SCAN) used 2.4 vCPU-minutes.", "A calculation may also rest on runs that weren't added for it."]}}